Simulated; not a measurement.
{"formula": "Tl3PS4", "space_group": "Pnma", "property": "relaxed structure and ground state", "method": {"name": "PBEsol", "program": "VASP 6.6.1", "in_general": "The crystal is relaxed with density functional theory in VASP, a plane-wave PAW code, using PBEsol, a GGA functional, with spin. DFT starts from a learned potential's guess (PET-MAD or PET-OMat) where that lies near the starting structure, and from the starting structure too where the guess goes far. A few collinear magnetic orders are tried wherever a moment survives, and the relaxation keeps the starting symmetry unless such an order lowers it. All this is at 0 K, for perfectly ordered crystals, without zero-point energy, spin–orbit coupling, a Hubbard U or long-range dispersion forces. VASP gives the energies, forces and stresses, and our own optimiser moves the atoms and the cell, with the stress corrected for the finite cutoff.", "caveats": ["Spin–orbit coupling, which is left out, may narrow this gap. In our tests on 202 insulators with thallium, pooled over methods from PBE and r²SCAN to hybrids and G₀W₀, it took 0.15 eV off the gap in the median, and up to 1.0."]}, "structure": {"cell": {"a": 8.737, "b": 10.64, "c": 8.949}, "sites": [["Tl", "4c", 0.1112, 0.25, 0.1109], ["Tl", "8d", 0.0608, 0.5487, 0.3034], ["P", "4c", 0.2216, 0.25, 0.5287], ["S", "4c", 0.0053, 0.25, 0.439], ["S", "4c", 0.1978, 0.25, 0.7595], ["S", "8d", 0.1604, 0.5919, 0.9665]], "relaxed_in": "PBEsol", "starting_structure": "a measured one from the Crystallography Open Database", "before_relaxation": {"space_group": "Pnma", "cell": {"a": 8.733, "b": 10.849, "c": 8.959}, "sites": [["Tl", "4c", 0.1219, 0.25, 0.1115], ["Tl", "8d", 0.0551, 0.5488, 0.3029], ["P", "4c", 0.224, 0.25, 0.527], ["S", "4c", 0.011, 0.25, 0.438], ["S", "4c", 0.202, 0.25, 0.755], ["S", "8d", 0.16, 0.5964, 0.965]]}}, "values": {"volume_Å3_per_atom": 25.99, "density_g_per_cm3": 6.17, "formation_energy_eV_per_atom": -0.404, "band_gap_eV": 1.79, "least_direct_gap_eV": 1.82, "magnetic_order": "none"}, "measured": ["Measured at an unlisted temperature: a = 8.733 Å, b = 10.849 Å and c = 8.959 Å (Bulletin de la Societe Chimique de France, page 429, 1981; COD 1530880). The relaxed volume is 2.0% smaller. In the measured cell, the relaxed fractional coordinates put every atom within 0.10 Å of its measured place."], "notes_on_the_results": {"notes": ["Relaxed Tl₃PS₄: space group Pnma, 32 atoms in the primitive cell, 25.99 Å³ per atom, 6.17 g/cm³", "Neighbours: Tl1 has 5 S at 2.99 to 3.47 Å and 2 Tl at 3.64 Å [2 more S at 3.88 Å]. Tl2 has 7 S at 3.03 to 3.44 Å and 1 Tl at 3.64 Å [1 more S at 4.09 Å]. P has 4 S (3 at 2.05 and 1 at 2.08 Å). S1 has 1 P at 2.05 Å and 6 Tl at 3.08 to 3.47 Å. S2 has 1 P at 2.08 Å and 5 Tl (2 at 3.03, 2 at 3.16 and 1 at 3.23 Å). S3 has 1 P at 2.05 Å and 4 Tl at 2.99 to 3.44 Å. The shortest Tl–P distance is 3.60 Å.", "Formation energy: −0.404 eV per atom, from hcp Tl (space group P6_3/mmc), black P (space group Cmce; measured enthalpies usually start from red P or else from white P, which lies higher) and orthorhombic S₈ (space group Fddd).", "Magnetism: no moments survive from a start with parallel spins.", "Band gap (PBEsol): 1.79 eV, indirect, from a point near k = (0, 0, 0.33) to a point near k = (0, 0.22, 0). At their nearest, the two edges' k-points lie 0.27 Å⁻¹ apart. The least direct gap is 1.82 eV, at a point near k = (0, 0, 0.17). Spin–orbit coupling, which is left out, may narrow this gap. In our tests on 202 insulators with thallium, pooled over methods from PBE and r²SCAN to hybrids and G₀W₀, it took 0.15 eV off the gap in the median, and up to 1.0. Here k is in the reciprocal axes of the conventional cell."]}, "run_times": {"this_calculation": ["The learned potential PET-MAD, first guess at the structure, which DFT may not use (32 atoms): 10 s on 4 vCPUs (Intel Xeon).", "VASP, PBEsol single point (32 atoms, 8 k-points, spin-polarised, light settings): 2.3 min on 32 vCPUs (AMD EPYC).", "The learned potential PET-OMat, finite-difference Hessian to precondition DFT's relaxation, 2 runs (32 atoms): 9 to 10 s each on 4 vCPUs (Intel Xeon).", "VASP, PBEsol relaxation, 2 runs (32 atoms): 8.6 min (8 k-points, 5 steps) and 10 min (36 k-points, 3 steps) on 32 vCPUs (AMD EPYC).", "VASP, PBEsol single point with band energies (32 atoms, 3×3×3 k-mesh, bands at 73 k-points): 15 min on 32 vCPUs (AMD EPYC).", "Together these used 19 vCPU-hours."]}}